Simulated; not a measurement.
{"film": "amorphous In–Ga–Zn oxide (In:Ga:Zn = 2:1:3)", "defect": "an oxygen vacancy", "method": "Plane-wave PAW DFT in VASP 6.6.1, with the potentials In_d, Ga_d_GW, Zn, O and H, at 450 eV, in a periodic amorphous cell of about 72 metal atoms, made self-consistent at the one k-point (¼, ¼, ¼). Each run begins with a rough one in PBEsol, which in a charged cell gives a BRMIX warning, as it starts from neutral atoms. Every run is a single point at a structure that r²SCAN relaxed in our DFT code, in a cell that a learned potential had quenched. A defect's structure is a minimum from a search about one site. It needn't be the lowest there, nor its charge the stable one. The cell has one defect for about 100 O, and a uniform background cancels any charge. Its O are matched to the perfect film's by the least movement, which also names any vacant site, and a distance from the defect is from the nearest of that site and its H. The O K edge is the absorption of X-rays by one O's 1s electron, in the dipole approximation, as the mean of three polarisations. The cell is made self-consistent, without spin, with a whole 1s electron or half of one taken from that O and from the cell, in the meta-GGA r²SCAN or LAK. With that density held, the empty levels are found at four special k-points. A line's energy is its level, plus the cost in total energy of the whole hole in the same functional, plus one constant for each method, which puts crystalline ZnO's highest peak at 537.6 eV, the median of seven published spectra, which span 1.1 eV. Lines are Gaussians, 1 eV wide at half height, and there are no vibrations or excitations of a second electron. Everything is for 528 to 548 eV. The edge is where the cross-section first reaches 0.25 Mb, the mean energy is weighted by it, and a peak is a maximum that stands out by 3% of the highest. An initial-state shift is the depth of r²SCAN's 1s level with no hole, less the mean in the perfect cell. For that, the levels of the half of the atoms that lie furthest from the defect are aligned with the perfect cell's. The O is the hydroxyl's, or at a vacancy the one within 4 Å whose level the vacancy changes most, up or down. It's compared with the O at the same site of the perfect film. A film's spectrum would be the mean over all its O. In, Ga and Zn count as bonded to O within 2.65, 2.35 and 2.5 Å, and to H within 2.45, 2.2 and 2.25, and H to O within 1.3.", "film's_making": "The film is modelled by 7 cubic, periodic and stoichiometric cells of 162 atoms, with no surface and no hydrogen of their own. A learned potential cooled each from a melt, at 10 K/ps from 1,900 to 700 K, at no pressure. 3 more of this film's cells were dropped for beginning to crystallise. r²SCAN relaxed the cells to zero pressure, though a cube keeps a shear stress of about 1 GPa, and aged them: it put a vacancy (neutral, and +2) or a proton at each O, or a hydride beside each metal atom, relaxed, undid that and relaxed again, and kept any form that was over 0.04 eV lower with no O–O or metal–metal bond. A wider search can still find lower ones. A sputtered or ALD film isn't made so, and its structure may differ.", "known_errors": "At three sites in r²SCAN with a whole hole, a 3×3×3 mesh in place of the four k-points changed the cross-section by 1% on average, and moved the edge and peaks by at most 0.1 eV, though a faint peak can come or go. No larger cell was tried, and no second code has repeated a spectrum.", "lab_check": "Six measured peaks of crystalline β-Ga₂O₃, In₂O₃ and Mg(OH)₂ were compared with our nearest ones. On the scale that we had fixed beforehand, from the highest peaks of ZnO and MgO, r²SCAN's with a whole hole were 1.0 eV off on average, or 30% of the peaks' spacing, which misses our bar of 15%. That matched different peaks of MgO, so after seeing the spectra we set the scale here on ZnO alone. On it the miss is 0.5 eV (15%) with a whole hole in either functional, which is no fresh test. Half a hole does as well on the oxides, but gives no separate first peak in the hydroxide. The heights weren't checked, and we found no measured spectrum of a film like these or of a defect.", "series": "O K edges: oxygen vacancies in amorphous In–Ga–Zn oxide (In:Ga:Zn = 2:1:3)", "cell": {"name": "cell 6, site 148", "atoms_with_no_defect": "In24 Ga12 Zn36 O90", "side_Å": 12.56, "film's_density_g/cm³": 6.06}, "charge": "0", "metals_about_the_vacant_site_in_the_perfect_film": "In3Zn", "atoms_within_4_Å_of_the_defect_or_described_below,_by_their_numbers_in_this_cell,_xyz_in_Å": "the vacant site: 0.00 0.00 0.00; In 2: 1.39 0.59 0.81; Zn 57: 0.14 -1.60 0.94; In 6: -2.28 0.16 0.93; In 4: 0.34 1.17 -2.27; O 125: 2.03 1.26 -1.06; O 158: -1.13 -0.25 -2.52; O 130: -1.22 1.44 2.08; O 84: -1.73 -1.86 1.34; O 76: -0.57 2.81 -1.16; O 147: 0.72 -3.01 -0.34; O 75: 2.92 -1.32 0.11; In 8: 1.93 -1.96 -1.68; O 74: 1.40 2.68 1.34; O 73: -3.13 1.05 -0.82; O 95: 1.64 -0.56 -3.08; In 5: -0.59 3.31 1.24; O 90: 2.26 0.62 2.77; O 103: 1.15 -2.63 2.34; Zn 46: -2.98 -0.45 -2.22", "about_this_form": ["In r²SCAN this form's highest filled level lies 0.3 to 0.7 eV under the conduction edge. ", "The film doesn't go back once this defect is undone, so its changes include a lasting rearrangement."], "O": "atom 125", "is": "the most changed O within 4 Å", "neighbours_(and_how_many_O_each_metal_has)": "In at 2.08 Å (5 O), In at 2.09 Å (4 O), In at 2.18 Å (6 O)", "from_the_defect_Å": 2.61, "in_the_perfect_film": "Ga at 1.91 Å (4 O), In at 2.16 Å (6 O), In at 2.19 Å (6 O), In at 2.30 Å (6 O)", "moved_from_there_Å": 0.35, "initial-state_shift_in_r²SCAN_eV": -0.82, "of_which_the_change_from_the_perfect_film_eV": -0.6, "absorption_in_the_perfect_film": {"cross-section_in_Mb_at_every_0.5_eV_from_528_eV": {"r²SCAN, whole hole": "0.00 0.00 0.00 0.00 0.00 0.02 0.05 0.13 0.29 0.50 0.74 0.86 0.80 0.67 0.61 0.66 0.70 0.73 0.82 0.92 0.99 0.98 0.86 0.71 0.64 0.58 0.54 0.49 0.42 0.38 0.36 0.35 0.34 0.33 0.32 0.31 0.31 0.32 0.30 0.29 0.31", "r²SCAN, half a hole": "0.00 0.00 0.00 0.00 0.02 0.05 0.11 0.20 0.33 0.52 0.71 0.81 0.75 0.70 0.69 0.68 0.70 0.79 0.92 1.03 1.10 1.13 1.05 0.99 0.90 0.81 0.72 0.62 0.54 0.50 0.47 0.44 0.41 0.40 0.38 0.37 0.37 0.35 0.33 0.34 0.34", "LAK, whole hole": "0.00 0.00 0.00 0.00 0.00 0.02 0.05 0.14 0.28 0.48 0.70 0.82 0.77 0.66 0.63 0.67 0.69 0.70 0.78 0.89 0.96 0.94 0.83 0.69 0.62 0.56 0.51 0.48 0.42 0.38 0.36 0.34 0.33 0.31 0.31 0.30 0.30 0.31 0.30 0.29 0.30"}, "peaks_in_eV_(and_Mb)": {"r²SCAN, whole hole": "533.5 (0.86), 538.1 (1.00)", "r²SCAN, half a hole": "533.5 (0.81), 538.4 (1.13)", "LAK, whole hole": "533.6 (0.82), 538.1 (0.96)"}, "edge_eV": {"r²SCAN, whole hole": 531.9, "r²SCAN, half a hole": 531.7, "LAK, whole hole": 531.91}, "mean_energy_eV": {"r²SCAN, whole hole": 538.56, "r²SCAN, half a hole": 538.8, "LAK, whole hole": 538.58}}, "absorption_with_the_defect": {"cross-section_in_Mb_at_every_0.5_eV_from_528_eV": {"r²SCAN, whole hole": "0.00 0.00 0.00 0.02 0.08 0.19 0.35 0.46 0.53 0.68 0.80 0.74 0.68 0.67 0.56 0.49 0.48 0.51 0.57 0.63 0.63 0.59 0.61 0.62 0.61 0.59 0.54 0.49 0.47 0.48 0.49 0.45 0.44 0.45 0.42 0.38 0.38 0.38 0.35 0.33 0.31", "r²SCAN, half a hole": "0.00 0.01 0.04 0.08 0.16 0.28 0.41 0.51 0.64 0.79 0.83 0.83 0.85 0.73 0.62 0.58 0.58 0.63 0.70 0.71 0.67 0.70 0.74 0.75 0.73 0.68 0.62 0.58 0.59 0.59 0.55 0.54 0.55 0.51 0.46 0.46 0.45 0.42 0.39 0.37 0.37", "LAK, whole hole": "0.00 0.00 0.01 0.03 0.09 0.20 0.34 0.43 0.50 0.66 0.77 0.72 0.68 0.67 0.55 0.48 0.47 0.50 0.56 0.59 0.59 0.56 0.58 0.60 0.59 0.57 0.54 0.49 0.47 0.48 0.47 0.44 0.44 0.44 0.40 0.37 0.37 0.37 0.34 0.32 0.30"}, "peaks_in_eV_(and_Mb)": {"r²SCAN, whole hole": "533.0 (0.80), 537.7 (0.63), 539.3 (0.62)", "r²SCAN, half a hole": "533.8 (0.85), 537.3 (0.72), 539.4 (0.75)", "LAK, whole hole": "533.0 (0.78), 537.7 (0.60), 539.4 (0.60)"}, "edge_eV": {"r²SCAN, whole hole": 530.7, "r²SCAN, half a hole": 530.39, "LAK, whole hole": 530.67}, "mean_energy_eV": {"r²SCAN, whole hole": 538.54, "r²SCAN, half a hole": 538.49, "LAK, whole hole": 538.54}}, "change_from_the_perfect_film_eV": {"edge": {"r²SCAN, whole hole": -1.2, "r²SCAN, half a hole": -1.31, "LAK, whole hole": -1.23}, "mean energy": {"r²SCAN, whole hole": -0.03, "r²SCAN, half a hole": -0.31, "LAK, whole hole": -0.04}}, "run_times": ["r²SCAN ground state, with core levels and field gradients, in VASP, 2 runs (161 to 162 atoms): 566 to 612 s each on 16 vCPUs (Intel Xeon).", "r²SCAN single point with a core hole, and its absorption at that density, in VASP, 2 runs (161 to 162 atoms): 1,385 to 2,316 s each on 16 vCPUs (AMD EPYC, Intel Xeon).", "r²SCAN single point with half a core hole, and its absorption at that density, in VASP, 2 runs (161 to 162 atoms): 2,033 to 2,213 s each on 16 vCPUs (AMD EPYC, Intel Xeon).", "LAK single point with a core hole, and its absorption at that density, in VASP, 2 runs (161 to 162 atoms): 2,054 to 2,493 s each on 16 vCPUs (Intel Xeon).", "LAK ground state, with core levels and field gradients, in VASP, 2 runs (161 to 162 atoms): 703 to 1,046 s each on 16 vCPUs (AMD EPYC)."]}